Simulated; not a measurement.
{"series": "Permittivity and gap: anatase TiO₂ with 1 M for Ti and 1 O vacancy in 8 formula units, in the lowest arrangement found, stress-free", "what_changes": "M", "about": "These values are gathered from the members' own records, and the series may have further members that aren't given here. A pair of members is compared in the methods that have both. The methods disagree on it if two put it in opposite orders, each by more than any stated margin, and it's otherwise too close to tell if one is within that margin. Signs are counted likewise. A percentage is null where the mean size is within the margin. Agreement between methods doesn't show that they're right.", "quantities": [{"quantity": "1000 over the mean static permittivity", "methods_and_checks": ["DFT in VASP at 0 K, in small ordered cells, from structures that the learned potential PET-MAD proposed. Each functional has its own relaxations. A ferroelectric cell's permittivity is that of one frozen domain. So a dopant or strain that makes it more polar can lower it here, and yet raise it at room temperature, by bringing the Curie point nearer. No such permittivity has a check against measurements. Of the checks against measurements that bear on such cells, r²SCAN+rVV10 passed 1 and missed 3, as the members' records say. It missed the check of changes with doping and alloying. A doped cell is one arrangement in one shape of cell, either of which can decide the sign of a change."], "agreement": {"margin": 0.5, "all methods": {"on_each_pair's_order": {"agree": 15, "disagree": 6}}}}, {"quantity": "the permittivity between fields of ±1 MV/cm along the most polarisable axis", "methods_and_checks": ["DFT in VASP at 0 K, in small ordered cells, from structures that the learned potential PET-MAD proposed. Each functional has its own relaxations. Of the checks against measurements that bear on such cells, r²SCAN+rVV10 passed none and missed 1, as the members' records say. A doped cell is one arrangement in one shape of cell, either of which can decide the sign of a change."], "agreement": {"margin": 1.9, "all methods": {"on_each_pair's_order": {"agree": 18, "disagree": 2, "too_close_to_tell": 1}}}}, {"quantity": "the gap, in eV", "methods_and_checks": ["DFT in VASP at 0 K, in small ordered cells, from structures that the learned potential PET-MAD proposed. Each functional has its own relaxations, but for the hybrids and any G₀W₀, which are on the r²SCAN+rVV10 structures. Of the checks against measurements that bear on such cells, HSE06 passed 1 and missed none, as the members' records say. A doped cell is one arrangement in one shape of cell, either of which can decide the sign of a change."], "agreement": {"margin": 0.02, "all methods": {"on_each_pair's_order": {"agree": 12, "disagree": 7, "too_close_to_tell": 2}}}}]}